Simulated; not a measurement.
{"formula": "RbMnF4", "space_group": "P2_1/c", "property": "Bader charges", "method": {"name": "r²SCAN+U (U = 1.7 eV on Mn), with Bader's analysis of the density", "program": "our DFT code", "known_error": "In our tests on over 100 crystals, our DFT code's and VASP's mean charges of an element differed by 0.01 e in the median, and by about 0.3 e at most, in perchlorates, where our DFT code's match a calculation with all the electrons."}, "notes": ["A Bader charge is not an oxidation state: in a salt it's usually smaller, and in an alloy it also counts how the atoms share the space.", "Our own script averages the atoms' charges, and gives any maximum of the density on a bond between two like atoms of a non-metal or metalloid to those atoms.", "The remaining notes are on the crystal's structure and ground state.", "In our tests on five chlorides and bromides, the gap in r²SCAN with a U was up to 1.5 eV too narrow. We have tested no fluoride, whose gap may be several eV too narrow.", "r²SCAN+U can choose the wrong magnetic order, or give one to a crystal that really has none."], "caution": "The crystal's structure or ground state is in some doubt; see the notes after the results.", "values": {"mean_charges_e": {"Rb": 0.93, "Mn": 2.04, "F": -0.74}, "mean_basin_volumes_Å3": {"Rb": 24.8, "Mn": 7.8, "F": 14.9}}, "structure": {"cell": {"a": 6.018, "b": 7.799, "c": 7.845, "beta": 90.85}, "sites": [["Rb", "4e", 0.4819, 0.2051, 0.247], ["Mn", "2a", 0, 0, 0], ["Mn", "2c", 0, 0, 0.5], ["F", "4e", 0.08, 0.515, 0.2329], ["F", "4e", 0.0997, 0.2305, 0.0014], ["F", "4e", 0.2857, 0.5533, 0.9473], ["F", "4e", 0.2848, 0.5668, 0.5461]], "relaxed_in": "r²SCAN+U (U = 1.7 eV on Mn)", "starting_structure": "a measured one from the Crystallography Open Database"}, "ground_state": {"method": "r²SCAN+U", "program": "our DFT code", "energy_above_hull_meV_per_atom": 0, "magnetic_order": "ferromagnetic", "kind_of_order_is_decided_in_this_method": false}, "notes_on_the_results": {"notes": ["The remaining notes are on the crystal's structure and ground state.", "The magnetic order is undecided, since the lowest states are too close to rank with confidence."]}, "run_times": {"this_property": ["Our DFT code, r²SCAN+U single point with Bader charges (24 atoms, 128 k-points, spin-polarised): 67 s on 16 vCPUs (AMD EPYC)."]}}